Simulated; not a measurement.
{"formula": "Sr2Cu(OH)6", "space_group": "P2_1/c", "property": "dielectric response", "method": {"name": "r²SCAN finite displacements for the vibrations and the Born charges, by forces and Berry phases, and HSE06 perturbation theory for the electronic permittivity, at 0 K, in its magnetic order", "program": "dft", "known_error": "In our tests of this method on magnetic insulators in which HSE06 gave a value, most of them with a U, the electronic permittivity was typically 5% from the measured one (12 crystals, whose mean errors reached 10%), and the static one typically 7% (15, many measured at room temperature, whose mean errors reached 21%), but no tested crystal was molecular or hydrogen-bonded."}, "notes": ["Perturbation theory here doesn't take r²SCAN with spin, so the electronic permittivity is HSE06's, on the same structure.", "Harmonic stretches of bonds to H lie several per cent above the real ones.", "Any group that turns in the real crystal, and would add to the static permittivity, is held here in one orientation.", "The indices and the reflectance, at normal incidence, hold well below the gap and above the vibrations, and the polarisability is by Clausius and Mossotti's relation. A single permittivity is a mean over directions, and the single index and the reflectance follow from the mean electronic permittivity. The principal indices are listed lowest first, and the birefringence is their spread.", "Tensors have x along a and y in the plane of a and b, and a Born tensor is that of the atom at its site's listed position, with a row for each direction of the field. An element's sites are numbered in the structure's order.", "The listed frequencies are harmonic, at Γ and transverse, with each degenerate set given once. Stability away from Γ wasn't calculated.", "The remaining notes are on the crystal's structure and ground state.", "r²SCAN can choose the wrong magnetic order, or give one to a crystal that really has none."], "caution": "The crystal's structure or ground state is in some doubt; see the notes after the results.", "structure": {"cell": {"a": 5.749, "b": 6.198, "c": 9.673, "beta": 124.34}, "sites": [["Sr", "4e", 0.2888, 0.076, 0.7486], ["Cu", "2a", 0, 0, 0], ["O", "4e", 0.1268, 0.0327, 0.2347], ["O", "4e", 0.1985, 0.7245, 0.0463], ["O", "4e", 0.4434, 0.2374, 0.0648], ["H", "4e", 0.2707, 0.5777, 0.7998], ["H", "4e", 0.2864, 0.7258, -0.0156], ["H", "4e", 0.3174, 0.1651, 0.4748]], "relaxed_in": "r²SCAN", "starting_structure": "a measured one from the Crystallography Open Database"}, "values": {"static_permittivity": 11.2, "electronic_permittivity": 2.93, "ionic_permittivity": 8.25, "refractive_index": 1.71, "principal_refractive_indices": [1.696, 1.708, 1.73], "birefringence": 0.034, "reflectance_below_the_gap": 0.069, "electronic_polarisability_Å3_per_formula_unit": 13.3, "static_permittivity_tensor": [[13.0, 0, 1.5], [0, 8.18, 0], [1.5, 0, 12.4]], "electronic_permittivity_tensor": [[2.89, 0, -0.03], [0, 2.92, 0], [-0.03, 0, 2.98]], "born_charges_e": [{"site": "Sr", "mean": 2.47, "tensor": [[2.43, 0.03, 0.02], [-0.14, 2.58, -0.1], [-0.03, -0.14, 2.41]]}, {"site": "Cu", "mean": 1.69, "tensor": [[1.46, -0.24, -0.11], [-0.27, 1.69, 0.02], [-0.11, -0.06, 1.92]]}, {"site": "O1", "mean": -1.58, "tensor": [[-1.45, -0.07, 0.03], [-0.1, -1.39, 0.03], [0.06, 0.12, -1.9]]}, {"site": "O2", "mean": -1.52, "tensor": [[-1.59, 0.13, -0.01], [0.12, -1.65, 0.09], [-0.12, 0.04, -1.33]]}, {"site": "O3", "mean": -1.72, "tensor": [[-1.84, -0.17, 0.09], [-0.08, -1.6, -0.15], [0, -0.15, -1.71]]}, {"site": "H1", "mean": 0.55, "tensor": [[0.44, 0.19, 0.22], [0.2, 0.58, 0.33], [0.29, 0.39, 0.61]]}, {"site": "H2", "mean": 0.51, "tensor": [[0.92, 0.04, -0.21], [-0.02, 0.24, 0.07], [-0.1, 0.08, 0.36]]}, {"site": "H3", "mean": 0.45, "tensor": [[0.36, -0.03, -0.08], [-0.01, 0.4, 0.07], [-0.04, 0.08, 0.6]]}], "infrared_active_frequencies_cm-1": [93, 98, 103, 123, 128, 137, 139, 156, 169, 172, 173, 198, 208, 246, 258, 274, 275, 302, 315, 325, 335, 343, 370, 448, 454, 464, 473, 610, 612, 749, 761, 888, 890, 935, 948, 992, 1001, 1086, 1103, 3376, 3377, 3478, 3481, 3687, 3688], "permittivity_that_each_adds": [0.66, 0.0, 0.08, 1.97, 0.0, 0.0, 0.97, 0.1, 0.1, 0.62, 1.26, 0.37, 0.38, 0.35, 0.0, 0.27, 0.2, 0.02, 0.02, 0.08, 0.04, 0.03, 0.06, 0.02, 0.13, 0.04, 0.1, 0.11, 0.02, 0.04, 0.0, 0.04, 0.03, 0.01, 0.03, 0.01, 0.0, 0.02, 0.0, 0.01, 0.01, 0.02, 0.0, 0.0, 0.0], "other_optical_frequencies_cm-1": [97, 101, 114, 118, 131, 144, 174, 176, 186, 202, 224, 229, 253, 262, 277, 293, 293, 319, 327, 339, 342, 392, 468, 475, 590, 614, 775, 775, 871, 886, 910, 934, 1029, 1030, 1102, 1122, 3371, 3385, 3477, 3481, 3685, 3689], "highest_polar_longitudinal_frequency_cm-1": 3697}, "ground_state": {"method": "r²SCAN", "program": "dft", "energy_above_hull_meV_per_atom": 0, "magnetic_order": "antiferromagnetic", "kind_of_order_is_decided_in_this_method": false}, "notes_on_the_results": {"notes": ["Of the 8.25 that the ions add to the mean permittivity, 1.97 comes from the vibration at 123 cm⁻¹ (kinetic energy 36% Cu, 33% Sr and 29% O), 1.26 from that at 173 cm⁻¹ (43% O, 39% Sr and 17% Cu) and 0.97 from that at 139 cm⁻¹ (42% Sr, 35% Cu and 22% O). The lowest vibration that adds 0.1 or more is at 93 cm⁻¹ (40% Cu, 36% Sr and 23% O), and adds 0.66. The polar vibrations' mean frequency, weighted by what each adds and taken over inverse squares, is 149 cm⁻¹.", "The lowest optical vibration's kinetic energy is 40% Cu, 36% Sr and 23% O, and the highest one's 94% H.", "The structure's symmetry forbids piezoelectricity.", "For comparison, the crystal was relaxed again and calculated wholly in PBEsol, with a U of 7 eV on Cu. Its volume there is 2.9% smaller. Its gap on the k-mesh is then 2.26 eV. That gives a mean electronic permittivity of 3.42 and a static one of 12.1, with the lowest vibration at 87 cm⁻¹. That relaxation, and any run in PBEsol with phonons or Berry phases, count in this record's times, but not in its values.", "The remaining notes are on the crystal's structure and ground state.", "The magnetic order is undecided, since the lowest states are too close to rank with confidence.", "The gap depends on the order: in r²SCAN and on the same k-points, another state, with a net moment of 1.0 μB per formula unit, has a gap that is 0.14 eV narrower.", "Without a U, the gap in r²SCAN of a compound with moments on an open d shell can be several times too narrow."]}, "run_times": {"this_property": ["r²SCAN finite-difference Γ-point phonons with their ground state (30 atoms, 60 k-points, spin-polarised): 4.0 min on one H100 GPU.", "r²SCAN single point with Berry-phase polarisation, 4 runs (30 atoms, 100 k-points, spin-polarised): 11 to 14 s each on one H100 GPU, summing to 48 s.", "r²SCAN single point with Berry-phase polarisation, 40 runs (30 atoms, 100 k-points, spin-polarised): 2.9 to 9.3 min each on 4 vCPUs, summing to 3.4 h.", "r²SCAN single point with Berry-phase polarisation, 2 runs (30 atoms, 100 k-points, spin-polarised): 2.2 to 2.3 min each on 16 vCPUs (Intel Xeon).", "HSE06 single point (30 atoms, 18 k-points, spin-polarised): 46 s on 16 vCPUs (AMD EPYC).", "HSE06 DFPT permittivity and Born charges with their ground state (30 atoms, 18 k-points, spin-polarised): 5.5 min on 32 vCPUs (AMD EPYC).", "PBEsol+U single point, 2 runs (30 atoms, 36 k-points, spin-polarised): 14 to 19 s each on 4 vCPUs (Intel Xeon 6975P-C).", "PBEsol+U single point (30 atoms, 140 k-points, spin-polarised): 21 s on 16 vCPUs (Intel Xeon).", "PBEsol+U search for the lowest filling of the orbitals (30 atoms, 12 k-points, spin-polarised, light settings): 15 s on 4 vCPUs (Intel Xeon 6975P-C).", "PBEsol+U relaxation (30 atoms, 36 k-points, spin-polarised, 6 steps): 1.8 min on 4 vCPUs (AMD EPYC 7R43).", "PBEsol+U single point with band energies (30 atoms, 140 k-points, bands at 147 k-points, spin-polarised): 24 s on 16 vCPUs (AMD EPYC).", "PBEsol+U single point with band energies, 2 runs (30 atoms, 140 k-points, spin-polarised): 55 s (bands at 97 k-points) and 1.9 min (bands at 30 k-points) on 4 vCPUs (Intel Xeon).", "PBEsol+U DFPT Γ-point phonons, permittivity and Born charges with their ground state (30 atoms, 60 k-points, 96-point k-mesh for the field's response in a reduced basis, spin-polarised): 3.2 min on one H100 GPU.", "Together these used 19 vCPU-hours and 8.1 min of an H100."]}}